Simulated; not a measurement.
{"formula": "BaAl(BO3)F2", "space_group": "P-62c", "property": "point defect", "of": {"defect": "Be on B's site"}, "method": {"name": "r²SCAN supercell at one k-point, searched from several starting structures in PBEsol, relaxed in VASP, given its energies by single points in our DFT code, corrected for its size, and set against HSE06's band edges", "program": "VASP 6.6.1 for the supercells' structures, with our DFT code for their energies, our DFT code for the band edges and the permittivity, and pydefect 0.10.1 for the correction", "known_error": "Twenty-four acceptors' levels were 0.26 eV from measured ones on average, and mostly too deep; formation energies were 0.5 eV off for Schottky and Frenkel pairs, nearly all in halides, and a like calculation of neutral oxygen vacancies was 0.8 eV off. All those tests but the oxygen vacancies' had VASP's energies for the supercells, and not our DFT code's. The cells weren't relaxed again in our DFT code, which would usually change the energies only slightly. A capture's relaxation and emission peak are more sensitive to that."}, "notes": ["Charges from +1 to −1 were calculated, in a supercell of 64 atoms whose images lie 9.8 Å apart. There, at one mean-value k-point, away from Γ, VASP relaxed ten defect structures with PBEsol, and then, with r²SCAN, the best at each charge that the defect held. A relaxation stops, often at its first step in the second functional, once it is predicted to gain under 4 meV more in the first or 8 meV in the second, and that gain is counted. One that runs out of steps may have up to 50 meV left. The size correction (after Kumagai and Oba) uses a static permittivity of 8.7 to 9.3 by axis.", "Each charge's spin was chosen at a k-point that splits degenerate levels, and in PBEsol unless another came close there, so a higher one may be the true one. Only the nearest neighbours are listed, so longer bonds may be left out. HSE06 often makes so wide a gap too narrow, by a few tenths of an eV or, in the widest, by over 2 eV, so levels may lie further from one edge or both than is given, and one just inside the true gap may be missed. The edges' error also passes into the formation energies of charged states, and of those with a shallow or localised carrier.", "The remaining notes are on the crystal's structure and ground state.", "The gap in r²SCAN is typically 20 to 30% too narrow, by our tests."], "caution": "Some of these results are doubtful; see the notes after them.", "structure": {"cell": {"a": 4.887, "c": 9.373}, "sites": [["Ba", "2a", 0, 0, 0], ["Al", "2c", "1/3", "2/3", 0.25], ["B", "2d", "2/3", "1/3", 0.25], ["O", "6h", 0.3829, 0.0555, 0.25], ["F", "4f", "1/3", "2/3", 0.0538]], "relaxed_in": "r²SCAN", "starting_structure": "a measured one from the Crystallography Open Database"}, "values": {"host_band_gap_eV": 8.3, "stable_charges": [0, -1], "further_charges_may_be_stable": true, "transition_levels": [{"charges": "0/-1", "above_valence_band_eV": 1.61, "below_conduction_band_eV": 6.69}], "formation_energy_with_fermi_level_at_valence_band_top_eV": {"0": 3.11, "-1": 4.72}, "formation_energy_with_fermi_level_in_mid_gap_eV": 0.57, "growth_for_these_energies": {"favours_the_defect": "most", "chemical_potentials_from_elements_at_0_K_eV": {"Be": -4.86, "B": -5.08}, "in_equilibrium_with": ["O₂ gas at 1000 K and 1 bar", "solid BaF₂ from the Materials Project", "solid BeO from the Materials Project", "solid BeAl₂O₄ from the Materials Project"]}, "unpaired_electrons": {"0": 1, "-1": 0}, "capture_of_a_carrier": {"charge_before": 0, "captures": "electron", "zero_phonon_line_eV": 6.69, "relaxation_energy_eV": 1.4, "mean_phonon_energy_meV": 64, "huang_rhys_factor": 21.9, "classical_barrier_to_nonradiative_capture_eV": 4.99, "emission_peak_if_radiative_eV": 5.29, "emission_width_at_300_K_eV": 0.77}}, "ground_state": {"method": "r²SCAN", "program": "our DFT code", "energy_above_hull_meV_per_atom": 0, "magnetic_order": "none"}, "notes_on_the_results": {"notes": ["Aligned by the mean electrostatic potential, HSE06's valence-band top lies 0.91 eV below r²SCAN's, and its conduction-band bottom 0.21 eV above r²SCAN's, whose gap is 7.18 eV with the supercell's settings. Unless it is said below, a deep level stays put while those edges move, so its depth changes by that edge's shift.", "The formation energies and levels are from single points in our DFT code with r²SCAN, at the same k-point, on the structures that VASP relaxed: the perfect cell's and the defect's at charges of +1, 0 and −1. The elements' energies are our DFT code's too, as the chemical potentials are. The structures, the spins, the orbitals that decide which states count and the relaxation that follows a capture are VASP's. So are r²SCAN's own gap and band edges above, and the energy by which the perfect crystal traps a carrier, which therefore compares only roughly with the energies here.", "At a charge of −1, it has 3 O at 1.52 Å, where B had 3 O at 1.37 Å. At a charge of 0, with one unpaired electron and 57% of the atoms' spin on one O, it has 3 O at 1.49 to 1.55 Å, where B had 3 O at 1.37 Å. At a charge of +1, with two unpaired electrons and 85% of the atoms' spin on three O, it has 3 O at 1.55 to 1.61 Å and 1 F at 1.59 Å, where B had 3 O at 1.37 Å, and lies 0.7 Å off the site.", "At a charge of 0 the defect can capture an electron from the conduction-band bottom, which frees 6.69 eV. The atoms then move, by 3.2 amu^½ Å in mass-weighted distance, and give 1.40 eV to phonons, so the emission peaks at 5.29 eV. Of that relaxation, 0.61 eV is the correction for the cell's size, mostly for the ions' polarisation beyond it. The motion and its forces are only those within the cell. By the forces that set off that motion, the phonons' mean energy is 64 meV, and so the Huang–Rhys factor is 22. That makes the band 0.70 eV wide at half its height in the cold, and 0.77 eV at 300 K. The two states' parabolas cross 5.0 eV up, which is the classical barrier to capture without light. Any error in HSE06's gap passes into these energies. Stiff modes rule the phonons' mean energy, so the Huang–Rhys factor is a lower bound. The electron is taken from its band's edge, though by this method it first traps itself in this crystal, by 1.10 eV, which would lower the zero-phonon line by as much. In our tests in GaN, this method's emission peaks were 0.15 to 0.9 eV too low.", "At a charge of +1, but for the move of the valence-band top to HSE06's, holes are bound hardly more deeply than in the perfect crystal, if at all, and may lie on the host. So that charge isn't counted. Whether a charge more positive than 0 is stable isn't known, since that turns on an energy that this method can't give.", "These numbers aren't settled, and are only for information. With the Fermi level at the valence-band top, the formation energy came out at 1.72 eV at a charge of +1. Counted from the valence-band top, the runs put the level (+1/0) at 1.39 eV.", "F₂ and O₂ are taken as no richer than at 1000 K and 1 bar, and all else is at 0 K. With the Fermi level less than 3.58 eV below the conduction-band bottom its energy is below zero, so it would form until it had pushed the Fermi level back.", "The remaining notes are on the crystal's structure and ground state.", "The crystal's relaxation began in space group P-6 with 16 atoms in the primitive cell, and ended within 0.03 Å of the higher symmetry of space group P-62c."]}, "run_times": {"this_property": ["Our DFT code, r²SCAN single point, 5 runs: from 14 s (16 atoms, 75 k-points) to 73 s (64 atoms, 1 k-point, spin-polarised) on 4 vCPUs, summing to 3.3 min.", "Our DFT code, HSE06 single point with band energies (16 atoms, 32 k-points, bands at 2 k-points): 30 s on 16 vCPUs (AMD EPYC).", "Our DFT code, r²SCAN single point with band energies (16 atoms, 108 k-points, bands at 4 k-points): 13 s on 4 vCPUs (AMD EPYC).", "Our DFT code, r²SCAN DFPT Γ-point phonons, permittivity and Born charges with their ground state (16 atoms, 75 k-points, further k-points of its own for the field's response): 26 s on 16 vCPUs (AMD EPYC).", "pydefect, finite-size charge corrections, 11 runs: 2 to 3 s each on 4 vCPUs (AMD EPYC), summing to 32 s.", "Its runs, timed or not, include those on the perfect crystal, and any on an element, but not those behind its hull of competing phases."]}}